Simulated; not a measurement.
{"formula": "Rb2Cr2US6", "space_group": "C2/m", "property": "relaxed structure and formation energy", "method": {"name": "r²SCAN+rVV10", "program": "dft", "known_error": "On compounds of Pa to Cm in our tests, with or without rVV10, it missed over 50 measured formation enthalpies by 0.07 to 0.08 eV per atom and 147 volumes by 2.2% on average. Its competing phases and elements may have used any of our builds. Put on one zero, their energies agreed within 0.13 meV per atom in nine of ten, but about one magnetic run in fifty ended in another state."}, "notes": ["A learned potential took the relaxation's first steps, and DFT finished it. No distortion of lower symmetry was looked for, except any that an order of spins or orbitals brings, so the crystal may be unstable against one.", "The values with spin–orbit coupling rest on a further run, with no atom moved and the spins started along c. All the others leave it out. With Pa to Cm we haven't tested the coupling's effect on the formation energy against measurement, and it can differ much between functionals and between programs.", "The hull is built from a list of measured and predicted phases of these elements, in the same method. Most of those were relaxed by a learned potential and then loosely by DFT, which in a few left the potential's cell as it was.", "In our tests the cohesive energies of 22 transition metals missed by 0.4 eV per atom on average, and a compound carries its elements' errors in proportion.", "In our tests the cohesive energies of Th to Cm missed by up to 1 eV per atom.", "A label such as S1 counts that element's sites, in the structure's order.", "The formation energy is relative to bcc Rb, antiferromagnetic bcc Cr, α-U and orthorhombic S₈.", "Our list of phases has no other structure of this formula, so none was compared.", "A partly filled 5f shell has several states in r²SCAN, and a calculation can end in one that is up to 0.1 eV per atom above the lowest, with another gap and another ranking of the magnetic orders.", "The moments on uranium are the spins alone, without the orbital moment, which opposes the spin and is usually as large or larger. The real moments on uranium, and their order, may be quite different, or they may vanish.", "Uranium has no stable isotope, so this crystal is radioactive.", "Its two gaps alone don't show whether spin–orbit coupling has inverted the bands.", "r²SCAN+rVV10 can choose the wrong magnetic order, or give one to a crystal that really has none."], "caution": "Some of these results are doubtful; see the notes after them.", "values": {"formation_energy_eV_per_atom": -1.415, "energy_above_hull_meV_per_atom": 25, "cohesive_energy_eV_per_atom": 4.47, "band_gap_eV": 0.31, "gap_is_direct": false, "least_direct_gap_eV": 0.34, "density_g_per_cm3": 4.31, "volume_Å3_per_atom": 24.7, "magnetic_order": "ferromagnetic", "kind_of_order_is_decided_in_this_method": false, "net_moment_μB_per_formula_unit": 8.0, "formation_energy_with_spin_orbit_eV_per_atom": -1.417, "band_gap_with_spin_orbit_eV": 0.21, "dimensions_of_bonding": 3, "is_polar": false, "nearest_neighbours_Å": {"Cr–S": 2.45, "U–S": 2.68, "Rb–S": 3.23}, "neighbours": {"Rb": "6 S (2 at 3.23, 2 at 3.30 and 2 at 3.32 Å)", "Cr": "6 S (2 at 2.45, 2 at 2.46 and 2 at 2.47 Å) [CrS₆ octahedron, angles 83 to 95°]", "U": "6 S at 2.68 Å [US₆ octahedron, angles 83 to 97°]", "S1": "2 Cr at 2.47 Å, 1 U at 2.68 Å and 2 Rb at 3.32 Å", "S2": "2 Cr at 2.45 and 2.46 Å, 1 U at 2.68 Å and 2 Rb at 3.23 and 3.30 Å"}, "shortest_distances_of_other_pairs_Å": {"Rb–Rb": 3.59, "Cr–U": 3.65, "Cr–Cr": 3.65}, "lowest_mixture_of_other_formulas": [{"formula": "RbCr3S5", "space_group": "C2/m", "share_of_atoms": 0.545, "formation_energy_eV_per_atom": -1.196, "structure_is_from": "the Materials Project"}, {"formula": "Rb2U2S5", "space_group": "Cmce", "share_of_atoms": 0.273, "formation_energy_eV_per_atom": -1.749, "structure_is_from": "Alexandria"}, {"formula": "Rb2US3", "space_group": "C2/m", "share_of_atoms": 0.182, "formation_energy_eV_per_atom": -1.705, "structure_is_by_analogy": true}], "energy_above_that_mixture_meV_per_atom": 25}, "structure": {"cell": {"a": 6.288, "b": 11.134, "c": 8.019, "beta": 104.55}, "sites": [["Rb", "4g", 0, 0.1612, 0], ["Cr", "4h", 0, 0.3335, 0.5], ["U", "2c", 0, 0, 0.5], ["S", "4i", 0.3066, 0, 0.3204], ["S", "8j", 0.2353, 0.1808, 0.6767]], "relaxed_in": "r²SCAN+rVV10", "before_relaxation": {"source": "a calculated one from the Alexandria database", "space_group": "C2/m", "cell": {"a": 6.324, "b": 11.091, "c": 8.123, "beta": 104.55}, "sites": [["Rb", "4g", 0, 0.1633, 0], ["Cr", "4h", 0, 0.3332, 0.5], ["U", "2c", 0, 0, 0.5], ["S", "4i", 0.3024, 0, 0.3234], ["S", "8j", 0.2339, 0.1783, 0.6748]]}}, "notes_on_the_results": {"notes": ["Through its 6 S, Cr shares edges with 3 Cr and 3 U. Through its 6 S, U shares edges with 6 Cr. That count leaves out Rb.", "The magnetic order is undecided, since the lowest states are too close to rank with confidence.", "The band gap is indirect, from a point near k = (0.53, 0, −0.09) to a point near k = (0.65, 0, −0.2). At their nearest, the two edges' k-points lie 0.13 Å⁻¹ apart. Both edges of the gap belong to the majority spin. The least direct gap within one spin lies at a point near k = (0.61, 0, −0.19). r²SCAN puts the filled 5f levels of uranium too high and the empty ones too low, so the real gap may be much wider than r²SCAN's. Here k is in the reciprocal axes of the conventional cell."]}, "run_times": {"relaxation_and_ground_state": ["The learned potential PET-OMat, first guess at the structure, which DFT may not use (11 atoms): 8 s on 4 vCPUs (Intel Xeon).", "r²SCAN+rVV10 single point, 8 runs (11 atoms): from 17 s (45 k-points, light settings) to 75 s (45 k-points, spin-polarised, light settings) on 4 vCPUs (Intel Xeon), summing to 5.2 min.", "r²SCAN+rVV10 single point, 19 runs (spin-polarised): from 9 s (22 atoms, 32 k-points, light settings) to 50 s (44 atoms, 40 k-points) on 16 vCPUs, summing to 5.3 min.", "r²SCAN+rVV10 relaxation (11 atoms, 80 k-points, spin-polarised, 6 steps): 2.2 min on 16 vCPUs (AMD EPYC).", "r²SCAN+rVV10 single point with band energies, 4 runs (11 atoms, spin-polarised): from 14 s (45 k-points, bands at 20 k-points) to 47 s (160 k-points, bands at 56 k-points) on 16 vCPUs, summing to 1.8 min.", "r²SCAN+rVV10+SOC single point with band energies, 2 runs (11 atoms, 45 k-points): 20 s (bands at 20 k-points) and 27 s (with a search for the band edges over many further k-points) on 16 vCPUs (AMD EPYC).", "Together these used 3.0 vCPU-hours."]}}